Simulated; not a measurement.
{"material": "amorphous Si₇₃N₂₇ at 2.443 g/cm³", "nominal_atomic_percent": {"N": 27.0, "Si": 73.0}, "how_its_cells_were_made": "Learned potentials (NEPs) cooled 6 melts of about 100 atoms (starting temperature 3000 to 3400 K) at 5.4 to 21 K/ps, at the stated density. Of several coolings of each, the amorphous one of lowest energy was annealed by the learned potential PET-MAD. The amorphous ones were 6 from NEP89. VASP, in r²SCAN+rVV10 without spin, then relaxed each glass's atoms at 0 K. Springs hindered gas molecules from forming while it was hot. The density is an input. So fast a quench leaves far more dangling bonds than a real film has, and the composition may really crystallise or unmix.", "cell": "Number 4 of 6. One cell's values scatter about the glass's.", "atoms_in_the_cell": {"N": 28, "Si": 75}, "structure": {"method": "A learned potential's quench, last relaxed in r²SCAN+rVV10 by our DFT code.", "cubic_cell_side_angstrom": 11.931, "positions_angstrom": {"N": [[1.01, 10.56, 8.59], [11.17, 0.91, 8.42], [1.78, 6.16, 6.22], [8.99, 4.42, 6.4], [9.05, 2.74, 4.36], [0.51, 5.6, 8.72], [3.27, 9.76, 10.14], [0.61, 8.67, 6.38], [4.48, 7.22, 9.64], [9.78, 5.36, 8.89], [8.85, 4.67, 11.75], [11.51, 1.67, 5.66], [7.71, 6.66, 7.73], [10.98, 6.26, 11.02], [10.98, 6.29, 6.48], [11.27, 4.28, 4.47], [8.89, 1.52, 6.79], [11.13, 3.66, 0.84], [1.98, 7.88, 8.56], [5.42, 11.46, 9.97], [2.32, 7.42, 11.36], [3.33, 5.28, 7.97], [11.72, 7.68, 4.22], [11.22, 1.81, 2.87], [9.28, 6.28, 4.26], [5.48, 4.41, 9.85], [11.08, 8.13, 8.62], [10.41, 6.38, 1.73]], "Si": [[9.35, 5.8, 10.52], [5.58, 5.59, 1.34], [6.06, 3.2, 6.51], [6.73, 11.67, 1.09], [6.38, 0.66, 10.9], [2.48, 5.66, 11.22], [0.34, 5.19, 10.39], [8.32, 2.9, 5.92], [7.78, 0.58, 7.77], [11.85, 9.36, 4.95], [3.2, 5.1, 6.19], [6.04, 4.35, 3.33], [1.7, 1.92, 0.15], [4.39, 10.63, 1.32], [4.63, 0.95, 9.29], [8.85, 11.27, 3.87], [4.54, 0.28, 3.24], [11.68, 3.09, 11.17], [11.1, 7.37, 0.42], [8.27, 3.51, 2.97], [4.33, 2.61, 3.26], [0.32, 2.89, 1.93], [8.4, 5.08, 7.88], [5.04, 10.94, 6.06], [5.62, 3.89, 11.57], [7.92, 7.37, 9.41], [0.94, 4.45, 3.64], [1.45, 7.88, 0.87], [7.86, 9.4, 0.96], [2.55, 3.21, 4.91], [8.02, 1.72, 1.51], [9.84, 9.39, 11.59], [2.02, 10.93, 10.01], [5.17, 9.09, 2.94], [3.75, 2.91, 0.95], [0.89, 0.37, 8.16], [10.02, 0.71, 2.15], [9.64, 8.95, 9.24], [2.4, 1.34, 9.69], [1.94, 9.86, 3.87], [2.04, 10.06, 1.55], [6.73, 7.19, 6.36], [0.66, 8.92, 8.07], [8.98, 9.15, 3.01], [2.06, 6.45, 2.77], [4.83, 10.1, 10.84], [10.48, 0.84, 6.79], [6.73, 3.69, 8.75], [6.71, 7.56, 2.03], [5.81, 8.34, 9.6], [1.33, 1.3, 5.89], [10.34, 7.23, 3.25], [9.83, 4.72, 1.32], [9.99, 10.68, 5.81], [0.4, 7.07, 5.74], [10.44, 1.34, 10.01], [8.06, 1.86, 9.75], [1.03, 11.54, 0.12], [6.34, 10.93, 4.06], [7.89, 7.39, 4.21], [5.42, 5.33, 5.46], [7.85, 3.23, 11.67], [4.16, 5.5, 9.48], [3.38, 7.98, 4.15], [5.54, 1.01, 7.14], [6.15, 9.27, 7.37], [10.64, 11.62, 11.92], [10.79, 2.59, 4.36], [2.98, 8.1, 9.93], [8.41, 10.2, 7.58], [2.98, 11.59, 4.95], [10.11, 5.29, 5.4], [1.9, 6.25, 7.97], [11.0, 6.39, 8.2], [3.3, 5.15, 1.35]]}}, "density": {"method": "It's an input.", "g_per_cm3": 2.44}, "pressure": {"method": "The static pressure at that density, in r²SCAN+rVV10 by our DFT code.", "known_error": "It was within 1.5 GPa of VASP's in 19 films. It depends on the quench, and isn't a prediction of a deposited film's stress.", "gpa": -2.0}, "thermal_conductivity": {"method": "Calculated by the harmonic theory of Allen and Feldman, in r²SCAN+rVV10 without spin, by our plane-wave PAW DFT code. That relaxed the cell's atoms again at its volume, to 0.003 eV/Å, and found its force constants by perturbation theory, at 500 eV and the k-point (¼, ¼, ¼). They were interpolated to 4×4×4 wavevectors. The long-ranged forces of the Born charges are left out in this cell, where the filled and empty levels at that k-point, which may be a defect's, lie within 0.5 eV, and the levels there are smeared by 0.05 eV. A mode's diffusivity sums its couplings to the others by the heat flux, and we gave that sum's delta function a Gaussian's standard deviation of 1.2 meV, which is four spacings of the lower half of the modes. The modes have Bose–Einstein statistics, and the structure is frozen at every temperature. Anharmonicity, the long free paths of sound waves, any electrons' heat and a film's interfaces are left out.", "known_error": "It failed its check, and can read far too low. For 17 films of silicon nitride, silicon and carbon at room temperature, it gave a median 0.7 of the measured value, and 0.4 to 1.0 for eight in ten. It told them apart no better than one constant does. Hydrogenated silicon came out at a third of the measured value, and a bulk diamond-like carbon at under a tenth. Three carbon films read 0.8 to 1.5 at room temperature, and 0.4 to 0.9 at 100 K.", "cautions": ["Some of these results are doubtful; see the notes after them."], "at_300_k_w_per_m_k": 0.793, "along_x_y_and_z_at_300_k_w_per_m_k": [0.776, 0.755, 0.849], "by_temperature_w_per_m_k": {"100 K": 0.426, "150 K": 0.592, "200 K": 0.692, "250 K": 0.753, "300 K": 0.793, "400 K": 0.839, "500 K": 0.862, "600 K": 0.876}, "notes_on_the_results": {"cautions": ["In this cell, halving or doubling the Gaussian changes the value at 100 K by 14%."]}}, "run_times": ["r²SCAN+rVV10 relaxation, perturbation theory and Allen–Feldman sums in our DFT code (103 atoms): 719 s on 16 vCPUs (AMD EPYC)."]}